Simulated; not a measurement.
{"formula": "Y2MoO3(SeO3)3", "space_group": "P-1", "property": "point defect", "of": {"defect": "Cl on O's site", "site": ["O", "2i", 0.2133, 0.1665, 0.9549]}, "method": {"name": "r²SCAN supercell at one k-point, searched from several starting structures in PBEsol, corrected for its size, and set against HSE06's band edges", "program": "VASP 6.6.1, with our DFT code for the band edges and the permittivity, our DFT code for the search for higher spins, and pydefect 0.10.1 for the correction"}, "notes": ["Charges from +1 to −1 were calculated, in a supercell of 108 atoms whose images lie 9.9 Å apart. There, at one mean-value k-point, away from Γ, VASP relaxed twelve defect structures with PBEsol, and then, with r²SCAN, the best at each charge that the defect held. A relaxation stops, often at its first step in the second functional, once it is predicted to gain under 4 meV more in the first or 8 meV in the second, and that gain is counted. One that runs out of steps may have up to 50 meV left. The size correction (after Kumagai and Oba) uses a static permittivity of 9.2 to 13.0 by axis. Of three sites it is on the one that is lowest at a charge of +1, by 0.15 and 0.37 eV in PBEsol. Its other charges were started only there, and on another site its levels may differ. Of the twelve sites that O has, only three were calculated.", "The remaining notes are on the crystal's structure and ground state.", "In a wide-gap oxide of Ti, V, Nb, Ta, Mo or W, the gap in r²SCAN is typically 0 to 15% below the measured edge of absorption, by our tests."], "caution": "Some of these results are doubtful; see the notes after them.", "structure": {"cell": {"a": 6.513, "b": 7.086, "c": 10.783, "alpha": 84.84, "beta": 73.19, "gamma": 86.46}, "sites": [["Y", "2i", 0.2027, 0.1825, 0.1686], ["Y", "2i", 0.2676, 0.3608, 0.4909], ["Mo", "2i", 0.2782, 0.1077, 0.7946], ["Se", "2i", 0.2026, 0.6604, 0.2167], ["Se", "2i", 0.2123, 0.8599, 0.5064], ["Se", "2i", 0.3424, 0.6368, 0.8578], ["O", "2i", 0.0402, 0.1916, 0.393], ["O", "2i", 0.0593, 0.8723, 0.1959], ["O", "2i", 0.0816, 0.6001, 0.3816], ["O", "2i", 0.1, 0.4996, 0.149], ["O", "2i", 0.1775, 0.8287, 0.8208], ["O", "2i", 0.2133, 0.1665, 0.9549], ["O", "2i", 0.2817, 0.0381, 0.5831], ["O", "2i", 0.3062, 0.3255, 0.7011], ["O", "2i", 0.3585, 0.662, 0.5403], ["O", "2i", 0.4269, 0.3453, 0.2706], ["O", "2i", 0.4499, 0.7282, 0.9617], ["O", "2i", 0.4533, 0.9752, 0.2323]], "relaxed_in": "r²SCAN", "starting_structure": "a measured one from the Crystallography Open Database"}, "values": {"host_band_gap_eV": 4.18, "stable_charges": [1, 0], "further_charges_may_be_stable": true, "transition_levels": [{"charges": "+1/0", "above_valence_band_eV": 2.54, "below_conduction_band_eV": 1.64}], "formation_energy_with_fermi_level_at_valence_band_top_eV": {"+1": -0.04, "0": 2.5}, "formation_energy_with_fermi_level_in_mid_gap_eV": 2.05, "growth_for_these_energies": {"favours_the_defect": "most", "chemical_potentials_from_elements_at_0_K_eV": {"Cl": -1.2, "O": -1.29}, "in_equilibrium_with": ["Cl₂ gas at 1000 K and 1 bar", "elemental Se", "solid Y₂MoO₄(SeO₃)₂ (structure by analogy)"]}, "unpaired_electrons": {"+1": 0, "0": 1}, "capture_of_a_carrier": {"charge_before": 0, "captures": "hole", "zero_phonon_line_eV": 2.54, "relaxation_energy_eV": 0.78, "mean_phonon_energy_meV": 75, "huang_rhys_factor": null, "classical_barrier_to_nonradiative_capture_eV": null, "emission_peak_if_radiative_eV": 1.77, "emission_width_at_300_K_eV": 0.6}}, "ground_state": {"method": "r²SCAN", "program": "our DFT code", "energy_above_hull_meV_per_atom": 0, "magnetic_order": "none"}, "notes_on_the_results": {"notes": ["Aligned by the mean electrostatic potential, HSE06's valence-band top lies 0.60 eV below r²SCAN's, and its conduction-band bottom 0.36 eV above r²SCAN's, whose gap is 3.22 eV with the supercell's settings. Unless it is said below, a deep level stays put while those edges move, so its depth changes by that edge's shift.", "At a charge of +1, it has 1 Mo at 2.31 Å, 1 Y at 2.61 Å and 1 O at 2.75 Å, where O had 1 Mo at 1.74 Å, 1 Y at 2.30 Å and 1 O at 2.77 Å, and lies 0.4 Å off the site. At a charge of 0, with one unpaired electron and 81% of the atoms' spin on one Mo, it has 1 Mo at 2.35 Å, 1 Y at 2.56 Å and 1 O at 2.84 Å, where O had 1 Mo at 1.74 Å, 1 Y at 2.30 Å and 1 O at 2.77 Å, and lies 0.4 Å off the site. At a charge of −1, with two unpaired electrons and 81% of the atoms' spin on one Mo, it has 1 Mo at 2.35 Å and 1 Y at 2.53 Å, where O had 1 Mo at 1.74 Å and 1 Y at 2.30 Å, and lies 0.4 Å off the site.", "Where a closed shell's last filled and first empty orbitals lay close in energy and were at least partly localised, our DFT code relaxed it in r²SCAN both without spin and as a triplet. For the charge of −1, where they lay 0.07 eV apart, the triplet was then relaxed in VASP too, and there it lies 0.38 eV lower than the closed shell, and so takes its place. No state with opposed spins and no net moment was sought.", "At a charge of 0 the defect can capture a hole from the valence-band top, which frees 2.54 eV. The atoms then move, by 1.9 amu^½ Å in mass-weighted distance, and give 0.78 eV to phonons, so the emission peaks at 1.77 eV. Of that relaxation, 0.25 eV is the correction for the cell's size, mostly for the ions' polarisation beyond it. The motion and its forces are only those within the cell. By the forces that set off that motion, the phonons' mean energy is 75 meV. That makes the band 0.57 eV wide at half its height in the cold, and 0.60 eV at 300 K. The classical barrier to capture and the Huang–Rhys factor are too sensitive to the small forces that were left on the initial structure to be given. Any error in HSE06's gap passes into these energies. Stiff modes rule the phonons' mean energy, so a Huang–Rhys factor made from it would be a lower bound. The hole is taken from its band's edge, though by this method it first traps itself in this crystal, by 0.62 eV, which would lower the zero-phonon line by as much. In our tests in GaN, this method's emission peaks were 0.15 to 0.9 eV too low.", "At a charge of −1, but for the move of the conduction-band bottom to HSE06's, electrons are bound hardly more deeply than in the perfect crystal, if at all, and may lie on the host. So that charge isn't counted. Whether a charge more negative than 0 is stable isn't known, since that turns on an energy that this method can't give.", "These numbers aren't settled, and are only for information. With the Fermi level at the valence-band top, the formation energy came out at 6.36 eV at a charge of −1. Counted from the valence-band top, the runs put the level (0/−1) at 3.85 eV.", "Cl₂ and O₂ are taken as no richer than at 1000 K and 1 bar, and all else is at 0 K. With the Fermi level less than 0.04 eV above the valence-band top its energy is below zero, so it would form until it had pushed the Fermi level back. The supercell's shape and volume were held, and the strain around this Cl reaches its images, so the formation energies may be too high or too low.", "Each charge's spin was chosen at a k-point that splits degenerate levels, and in PBEsol unless another came close there or a triplet was run as above, so a higher one may be the true one. Only the nearest neighbours are listed, so longer bonds may be left out. In such a compound of Mo, HSE06's gap may be too wide as well as too narrow, and the levels' depths err with it. The edges' error also passes into the formation energies of charged states, and of those with a shallow or localised carrier."], "on_the_method": {"known_error": "Twenty donors' levels were 0.15 eV from measured ones on average, but the seven deeper than 0.1 eV were 0.4 off and the worst 1.4; formation energies were 0.5 eV off for Schottky and Frenkel pairs, nearly all in halides, and a like calculation of neutral oxygen vacancies was 0.8 eV off."}}, "run_times": {"this_property": ["Our DFT code, r²SCAN single point (36 atoms, 24 k-points): 10 s on 16 vCPUs (AMD EPYC).", "Our DFT code, HSE06 single point with band energies (36 atoms, 12 k-points, bands at 3 k-points): 4.8 min on 16 vCPUs (AMD EPYC).", "Our DFT code, r²SCAN single point with band energies (36 atoms, 48 k-points, bands at 4 k-points): 17 s on 16 vCPUs (AMD EPYC).", "Our DFT code, r²SCAN DFPT Γ-point phonons, permittivity and Born charges with their ground state (36 atoms, 24 k-points, further k-points of its own for the field's response): 2.1 min on 16 vCPUs (AMD EPYC).", "pydefect, finite-size charge corrections, 15 runs: 2 to 4 s each on 4 vCPUs (AMD EPYC), summing to 38 s.", "Our DFT code, r²SCAN relaxation of a supercell's atoms, to compare its spins, 2 runs (108 atoms, 1 k-point): 4.5 min (4 steps) and 14 min (spin-polarised, 7 steps) on 4 vCPUs (Intel Xeon).", "Its runs, timed or not, include those on the perfect crystal, and any on an element, but not those behind its hull of competing phases."]}}